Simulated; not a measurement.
{"reaction": "ZrCl3(dmae) → ZrCl3 + dmae", "what": "Loss of dmae from trichloro(2-dimethylaminoethoxo)zirconium as a radical, in the gas", "ligands": {"dmae": "2-dimethylaminoethoxo"}, "about": "Each species is calculated as one uncharged molecule in vacuum, in its lowest form found, whatever its form in a real solid, liquid or vapour. Molecules are chosen to fill series, and some have never been made.", "series": ["Loss of dmae from MCl3(dmae) as a radical, in the gas", "Loss of X from ZrCl3X as a radical, in the gas"], "method": {"program": "The DFT code, in Gaussian basis sets, with all electrons and scalar relativity (X2C).", "structures": "Shapes, conformers and spins were searched with the learned potential OrbMol-v2. The lowest few of each spin were then relaxed in PBE0-D3(BJ), which also gave the harmonic vibrations. That used x2c-TZVPPall on C and H, and the energies' basis on other atoms.", "energies": "Single points on those structures, each with a search for lower electronic states, in x2c-TZVPPall (quadruple zeta from K on) with added diffuse functions, and with no counterpoise correction. Open shells are unrestricted, and so is a singlet where that lowers it. Each species has the spin that is lowest in ωB97M-V, which is the main method. ωB97M(2) is a double hybrid. Its second-order term can fail badly for a partly filled d shell, above all in the first row.", "CCSD(T)": "On restricted Hartree–Fock orbitals, in x2c-TZVPPall, plus MP2's change on going to x2c-QZVPPall with added diffuse functions. Hf to Hg instead have cc-pwCVTZ-PP and cc-pwCVQZ-PP, with core potentials. The valence is correlated, with any shells just under it, and the rest is frozen. It isn't extrapolated to a complete basis.", "thermal_terms": "An ideal gas at 1 bar, of rigid rotors with PBE0-D3(BJ)'s unscaled harmonic vibrations. The entropy of modes under about 100 cm⁻¹ is damped by Grimme's formula. Only one conformer counts, so entropies and free energies of floppy molecules are rough. All the methods share these terms, and the spin–orbit shift.", "charges_and_bond_orders": "Intrinsic charges and spin populations come from the DFT code's own form of intrinsic atomic orbitals, and bond orders are Wiberg–Mayer indices in similar orbitals.", "spin_orbit_coupling": "Its shift is that of self-consistent two-component PBE0, in a triple-zeta basis with spin–orbit core potentials on heavy atoms. A light degenerate radical has its first-order lowering instead, and a free F, Cl or Br atom has its hydride's shift plus that lowering (an atom's from the DFT code's built-in PBE atom)."}, "check_against_measurements": "This reaction counts as unchecked, as the check had too few cases like it. On 30 measured transition metals' bond enthalpies (nearly all to F, Cl or methyl, and none of them to Zr or Hf), ωB97M-V is off by a mean of 18 kJ/mol (4.8%), and passes the marks that were set beforehand.", "check_of_the_search": "Of 139 random reactions that were searched again, with 2.5 times the effort and other random starts, 0 of 263 species and 2 of 32 saddles came out over 4 kJ/mol lower. The largest fall in a barrier was 41 kJ/mol (13%). The reaction enthalpies moved by a mean of 0.1 kJ/mol (0.04%). That leaves out 1 whose repeat hadn't ended.", "products_less_reactants": {"enthalpy_at_298_K_kJ_per_mol": {"ωB97M-V": 543.6, "PBE0-D3(BJ)": 515.1, "r²SCAN-D4": 502.2, "ωB97M(2)": 554.2, "CCSD(T)": 563.0}, "agreement": "The 5 values agree on its sign. They span 61 kJ/mol, or 11% of ωB97M-V's.", "its_parts_kJ_per_mol": {"ωB97M-V electronic energy": 558.0, "spin–orbit shift": -0.2, "PBE0-D3(BJ) zero-point energy": -16.5, "heating to 298 K": 2.3}, "PBE0-D3(BJ)_entropy_at_298_K_J_per_mol_K": 210, "ωB97M-V_Gibbs_energy_at_1_bar_kJ_per_mol": {"298 K": 481, "500 K": 438, "700 K": 397}, "D3(BJ)_dispersion's_part_of_PBE0's_value_kJ_per_mol": 27.5}, "the_broken_bond_in_PBE0-D3(BJ)": {"ligand": "dmae", "binds": "by 2 of its 2 possible donor atoms", "distances_Å": {"Zr–O": 1.927, "Zr–N": 2.512}, "sum_of_those_bonds'_orders": 1.27, "ligand's_intrinsic_charge_e": -0.17, "ligand's_Bader_charge_e": -0.52, "electronic_energy_to_part_the_unrelaxed_fragments_kJ_per_mol": 613, "their_relaxation_afterwards_kJ_per_mol": {"the rest": -46, "the ligand": -38}}, "ceilings_on_the_rate": {"method": "A rough ceiling, as no path was searched: the equilibrium constant, times the rate at which the two products would rejoin if every collision of hard spheres 5 Å across did so, and at most kT/h. A barrier to rejoining, a change of spin or the need to line up makes the real rate lower, perhaps by powers of ten. It's the forward rate alone, in the high-pressure limit, so a small molecule at a reactor's pressure can be far slower, and a surface far faster. The rates aren't checked against measurements, and an error of 10 kJ/mol changes one 8-fold at 300 °C. The methods share their entropies, whose error can be tenfold too, and isn't in the spread.", "200 °C": {"log10_of_the_rate_per_s": {"ωB97M-V": -39.3, "PBE0-D3(BJ)": -36.2, "r²SCAN-D4": -34.8, "ωB97M(2)": -40.5, "CCSD(T)": -41.5}, "spread_across_methods_in_powers_of_ten": 6.7, "in_ωB97M-V": {"set_by": "the products' parting", "ΔH_kJ_per_mol": 542, "log10_of_the_prefactor_of_exp(−ΔH/RT)_per_s": 20.5}}, "300 °C": {"log10_of_the_rate_per_s": {"ωB97M-V": -28.9, "PBE0-D3(BJ)": -26.3, "r²SCAN-D4": -25.1, "ωB97M(2)": -29.9, "CCSD(T)": -30.7}, "spread_across_methods_in_powers_of_ten": 5.5, "in_ωB97M-V": {"set_by": "the products' parting", "ΔH_kJ_per_mol": 541, "log10_of_the_prefactor_of_exp(−ΔH/RT)_per_s": 20.4}}, "400 °C": {"log10_of_the_rate_per_s": {"ωB97M-V": -21.6, "PBE0-D3(BJ)": -19.4, "r²SCAN-D4": -18.4, "ωB97M(2)": -22.4, "CCSD(T)": -23.1}, "spread_across_methods_in_powers_of_ten": 4.7, "in_ωB97M-V": {"set_by": "the products' parting", "ΔH_kJ_per_mol": 540, "log10_of_the_prefactor_of_exp(−ΔH/RT)_per_s": 20.3}}}, "species": [{"species": "ZrCl3(dmae)", "name": "trichloro(2-dimethylaminoethoxo)zirconium", "formula": "C4H10Cl3NOZr", "spin": "singlet", "starts_relaxed": {"by the learned potential": 24, "by DFT, until clearly higher": 2}, "in_PBE0-D3(BJ)": {"bonds_to_the_centre": [{"ligand": "Cl", "count": 2, "distances_Å": {"Zr–Cl": 2.363}, "bond_order": 0.93, "relaxed_force_constant_N_per_m": 204, "ligand's_intrinsic_charge_e": -0.4}, {"ligand": "Cl", "count": 1, "distances_Å": {"Zr–Cl": 2.381}, "bond_order": 0.88, "relaxed_force_constant_N_per_m": 187, "ligand's_intrinsic_charge_e": -0.42}, {"ligand": "dmae", "count": 1, "binds": "by 2 of its 2 possible donor atoms", "distances_Å": {"Zr–O": 1.927, "Zr–N": 2.512}, "sum_of_those_bonds'_orders": 1.27, "ligand's_intrinsic_charge_e": -0.17}], "angles_degrees": {"Cl–Zr–Cl": [99, 103, 115], "Cl–Zr–N": [83, 87, 168], "Cl–Zr–O": [98, 111, 125], "N–Zr–O": [71]}, "centre's_charge_e": {"intrinsic": 1.38, "Bader": 2.47}, "dipole_moment_D": 6.98, "highest_filled_level_eV": -8.4, "orbital_gap_eV": 6.67, "zero_point_energy_kJ_per_mol": 393.5, "entropy_at_298_K_J_per_mol_K": 487, "strongest_harmonic_infrared_bands_[cm⁻¹,km/mol]": [[380, 129], [393, 146], [578, 131], [1145, 242], [3022, 114]], "atoms_Å": "Zr 0.000 0.000 0.000; Cl 2.247 -0.288 -0.673; Cl 0.119 1.805 1.514; Cl -0.813 -1.682 1.477; O -1.041 0.854 -1.379; C -1.344 0.421 -2.675; C -0.559 -0.849 -2.948; N -0.601 -1.698 -1.751; C -1.960 -2.203 -1.534; C 0.311 -2.834 -1.889; H -1.073 1.193 -3.401; H -2.423 0.256 -2.762; H 0.487 -0.599 -3.135; H -0.948 -1.383 -3.826; H -1.961 -2.880 -0.684; H -2.645 -1.385 -1.315; H -2.315 -2.735 -2.425; H -0.014 -3.497 -2.699; H 0.324 -3.396 -0.955; H 1.317 -2.476 -2.097"}}, {"species": "ZrCl3", "name": "zirconium trichloride", "formula": "Cl3Zr", "spin": "doublet", "⟨S²⟩_in_ωB97M-V": 0.751, "starts_relaxed": {"by the learned potential": 16, "by DFT, until clearly higher": 5}, "in_PBE0-D3(BJ)": {"bonds_to_the_centre": [{"ligand": "Cl", "count": 3, "distances_Å": {"Zr–Cl": 2.327}, "bond_order": 1.03, "relaxed_force_constant_N_per_m": 235, "ligand's_intrinsic_charge_e": -0.36}], "angles_degrees": {"Cl–Zr–Cl": [120]}, "centre's_charge_e": {"intrinsic": 1.07, "Bader": 1.92}, "centre's_intrinsic_spin_population": 1.05, "dipole_moment_D": 0.0, "highest_filled_level_eV": -6.25, "orbital_gap_eV": 3.61, "zero_point_energy_kJ_per_mol": 8.6, "entropy_at_298_K_J_per_mol_K": 342, "strongest_harmonic_infrared_bands_[cm⁻¹,km/mol]": [[423, 245]], "atoms_Å": "Zr 0.000 0.000 0.000; Cl 0.529 -2.262 0.126; Cl -2.108 0.664 -0.728; Cl 1.581 1.598 0.600"}}, {"species": "dmae", "name": "2-dimethylaminoethoxyl radical", "formula": "C4H10NO", "smiles": "CN(C)CC[O]", "spin": "doublet", "⟨S²⟩_in_ωB97M-V": 0.758}], "run_times": ["search over shapes, conformers and spins, with the learned potential OrbMol-v2, 3 runs (4 to 20 atoms): 11 to 178 s each on 4 vCPUs (AMD EPYC).", "PBE0-D3(BJ) relaxations and vibrations, in the DFT code (20 atoms): 638 s on 8 vCPUs (AMD EPYC).", "single points in four functionals, with PBE0's charges and bond orders, in the DFT code (20 atoms): 337 s on 8 vCPUs (AMD EPYC).", "PBE0-D3(BJ) relaxations and vibrations, in the DFT code, 2 runs (4 to 16 atoms): 90 to 356 s each on 4 vCPUs (AMD EPYC).", "single points in four functionals, with PBE0's charges and bond orders, in the DFT code, 2 runs (4 to 16 atoms): 59 to 119 s each on 4 vCPUs (AMD EPYC).", "PBE0 single points without and with spin–orbit coupling, in the DFT code (20 atoms): 66 s on 8 vCPUs (AMD EPYC).", "CCSD(T) in a triple-zeta basis, and MP2 in a quadruple-zeta one, in the DFT code (20 atoms): 35 s on one H200.", "PBE0 single points without and with spin–orbit coupling, in the DFT code, 2 runs (4 to 16 atoms): 27 to 62 s each on 4 vCPUs (AMD EPYC).", "CCSD(T) in a triple-zeta basis, and MP2 in a quadruple-zeta one, in the DFT code (4 atoms): 82 s on 8 vCPUs (AMD EPYC).", "CCSD(T) in a triple-zeta basis, and MP2 in a quadruple-zeta one, in the DFT code (16 atoms): 837 s on 16 vCPUs (AMD EPYC).", "PBE0-D3(BJ) single points of the two unrelaxed fragments, in the DFT code (4 atoms): 16 s on 8 vCPUs (AMD EPYC)."]}